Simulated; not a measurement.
{"formula": "Ca2NiIn8", "space_group": "P4/mmm", "property": "plasma frequency and Fermi velocity", "method": {"name": "r²SCAN", "program": "The DFT code and BoltzTraP2 26.3.1", "known_error": "In our tests on 28 metals, its plasma frequencies missed the measured ones by 13% in the median and were mostly too high, most of all in the magnets Fe and FeSn, at 1.7 and 2.6 times the measured."}, "notes": ["BoltzTraP2 interpolated the bands from 528 irreducible k-points. The sums over the Fermi surface are at 300 K, without spin–orbit coupling. The plasma frequency is Drude's, unscreened. All electrons are taken to have one mean free path λ, which isn't calculated. Correlations that make electrons heavier are left out."], "values": {"plasma_frequency_eV": 5.23, "rms_fermi_velocity_1e5_m_per_s": 7.72, "resistivity_times_mean_free_path_1e-16_ohm_m2": 15.1, "lowest_plasma_frequency_eV": 4.34, "highest_plasma_frequency_eV": 5.63, "resistivity_times_mean_free_path_along_best_axis_1e-16_ohm_m2": 13.5, "resistivity_times_mean_free_path_along_worst_axis_1e-16_ohm_m2": 19.7}, "structure": {"cell": {"a": 4.63, "c": 12.167}, "sites": [["Ca", "2g", 0, 0, 0.3061], ["Ni", "1a", 0, 0, 0], ["In", "2e", 0, 0.5, 0.5], ["In", "2h", 0.5, 0.5, 0.3027], ["In", "4i", 0, 0.5, 0.1195]], "relaxed_in": "r²SCAN", "starting_structure": "a calculated one from the Alexandria database"}, "ground_state": {"method": "r²SCAN", "program": "dft", "energy_above_hull_meV_per_atom": 24, "magnetic_order": "none"}, "notes_on_the_results": {"notes": ["The plasma frequency is 5.63 eV in the ab plane and 4.34 along c, with a root mean square of 5.23. On their own k-mesh, these sums have 0.42 states per eV and atom at the Fermi level.", "The resistivity times λ is 13.5 × 10⁻¹⁶ Ω m² in the ab plane and 19.7 along c, with a harmonic mean of 15.1."]}, "run_times": {"this_property": ["r²SCAN single point with band energies (11 atoms, 196 k-points, bands at 40 k-points): 17 s on 4 vCPUs (AMD EPYC).", "r²SCAN single point with band energies, 6 runs (11 atoms, 196 k-points): from 10 s (bands at 216 k-points) to 27 s (bands at 320 k-points) on 16 vCPUs (AMD EPYC), summing to 1.9 min.", "BoltzTraP2, band interpolation and Boltzmann transport, 4 runs (11 atoms, 7 bands): from 9 s (40 irreducible k-points) to 13 s (528 irreducible k-points) on 4 vCPUs (AMD EPYC), summing to 46 s.", "Together these used 35 vCPU-minutes."]}}